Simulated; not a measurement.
{"formula": "Sc8Ga2Sn", "space_group": "C2/m", "property": "a calculation that gave no result", "of": {"calculation": "magnetocrystalline anisotropy", "settings": {"functional": "r2SCAN", "self-consistent": false}}, "method": {"name": "magnetocrystalline anisotropy, for the crystal as relaxed in r²SCAN", "program": "dft"}, "caution": "The crystal's structure or ground state is in some doubt; see the notes after the results.", "structure": {"cell": {"a": 15.568, "b": 4.604, "c": 7.494, "beta": 116.24}, "sites": [["Sc", "4i", 0.1038, 0, 0.4613], ["Sc", "4i", 0.1807, 0, 0.9336], ["Sc", "4i", 0.3346, 0, 0.7621], ["Sc", "4i", 0.4634, 0, 0.2576], ["Ga", "4i", 0.2989, 0, 0.3425], ["Sn", "2a", 0, 0, 0]], "relaxed_in": "r²SCAN", "starting_structure": "a calculated one from the Alexandria database"}, "ground_state": {"method": "r²SCAN", "program": "dft", "energy_above_hull_meV_per_atom": 61, "magnetic_order": "ferromagnetic", "kind_of_order_is_decided_in_this_method": false}, "notes_on_the_results": {"notes": ["The anisotropy is not settled, since the spins' response to spin–orbit coupling could not be solved.", "The remaining notes are on the crystal's structure and ground state.", "The magnetic order is undecided, since the lowest states are too close to rank with confidence. DFT often gives a metal weak moments that the real one lacks, so this one's may not be real."]}, "run_times": {"this_calculation": ["r²SCAN single point with force-theorem magnetic anisotropy, stopped by an error (11 atoms, 225 k-points, spin-polarised): 1.7 min on 16 vCPUs (Intel Xeon)."]}}